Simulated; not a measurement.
{"formula": "BaY2F8", "space_group": "I-42m", "property": "relaxed structure and formation energy", "method": {"name": "r²SCAN", "program": "dft", "known_error": "On oxides and halides in our tests, it missed measured formation enthalpies by 0.07 eV per atom and volumes by 1% on average. Its competing phases and elements may have used any of our builds. Put on one zero, their energies agreed within 0.13 meV per atom in nine of ten, but about one magnetic run in fifty ended in another state."}, "notes": ["A learned potential took the relaxation's first steps, and DFT finished it. No distortion of lower symmetry was looked for, except any that an order of spins or orbitals brings, so the crystal may be unstable against one.", "The hull is built from a list of measured and predicted phases of these elements, in the same method. Most of those were relaxed by a learned potential and then loosely by DFT, which in a few left the potential's cell as it was.", "In our tests the cohesive energies of 22 transition metals missed by 0.4 eV per atom on average, and a compound carries its elements' errors in proportion.", "A label such as F1 counts that element's sites, in the structure's order.", "The formation energy is relative to bcc Ba, hcp Y (ferromagnetic in r²SCAN, unlike the real metal; the moments lower that metal by about 40 meV per Y atom) and F₂ molecules.", "The relaxed crystal is itself among the listed phases, one from the Materials Project.", "The gap of a halide in r²SCAN is typically 25 to 35% too narrow, by our tests."], "structure": {"cell": {"a": 5.368, "c": 13.447}, "sites": [["Ba", "2a", 0, 0, 0], ["Y", "4e", 0, 0, 0.311], ["F", "8i", 0.2062, 0.2062, 0.4144], ["F", "8i", 0.2059, 0.2059, 0.1911]], "relaxed_in": "r²SCAN", "before_relaxation": {"source": "a calculated one from the Alexandria database", "space_group": "I-42m", "cell": {"a": 5.421, "c": 13.717}, "sites": [["Ba", "2a", 0, 0, 0], ["Y", "4e", 0, 0, 0.3115], ["F", "8i", 0.2053, 0.2053, 0.415], ["F", "8i", 0.2064, 0.2064, 0.1928]]}}, "values": {"formation_energy_eV_per_atom": -4.294, "energy_above_hull_meV_per_atom": 138, "cohesive_energy_eV_per_atom": 5.87, "band_gap_eV": 7.82, "gap_is_direct": false, "least_direct_gap_eV": 7.9, "density_g_per_cm3": 4.0, "volume_Å3_per_atom": 17.62, "magnetic_order": "none", "dimensions_of_bonding": 3, "is_polar": false, "nearest_neighbours_Å": {"Y–F": 2.09, "Ba–F": 2.51}, "neighbours": {"Ba": "8 F (4 at 2.51 and 4 at 3.01 Å) [distorted BaF₈ triangular dodecahedron]", "Y": "6 F (2 at 2.09, 2 at 2.23 and 2 at 2.25 Å) [YF₆ octahedron, angles 87 to 97°]", "F1": "1 Y at 2.09 Å and 1 Ba at 2.51 Å", "F2": "2 Y at 2.23 and 2.25 Å (135° apart) and 1 Ba at 3.01 Å"}, "lowest_mixture_of_other_formulas": [{"formula": "Ba4Y3F17", "space_group": "P1", "share_of_atoms": 0.545, "formation_energy_eV_per_atom": -4.376, "structure_is_from": "the Materials Project"}, {"formula": "YF3", "space_group": "Pnma", "share_of_atoms": 0.455, "formation_energy_eV_per_atom": -4.486, "structure_is_from": "the Materials Project"}], "energy_above_that_mixture_meV_per_atom": 132}, "measured": ["Measured on BaY2F8 (C2/m): density 5 g/cm³.", "Measured on BaY2F8 (monoclinic, C2/m): density 4.97 g/cm³ (single crystal)."], "notes_on_the_results": {"notes": ["Through its 8 F, Ba shares edges with 2 Y, and corners with 8 Y. Through its 6 F, Y shares an edge with 1 Ba, and corners with 4 Ba and 4 Y (Y–F–Y 135°).", "The crystal lies 138 meV per atom above another structure of this formula, one from the Materials Project in space group C2/m. That structure has a formation energy of −4.432 eV per atom and 14.0 Å³ per atom, and is listed with 11 atoms in its primitive cell. On its own mesh of k-points, that structure's gap is 8.0 eV in r²SCAN.", "No moments survive from a start with parallel spins.", "The band gap is indirect, from a point near k = (0.5, 0, 0) to Γ. The least direct gap lies at Γ. Here k is in the reciprocal axes of the conventional cell."]}, "run_times": {"relaxation_and_ground_state": ["The learned potential PET-MAD, first guess at the structure, which DFT may not use (11 atoms): 13 s on 4 vCPUs (Intel Xeon).", "r²SCAN single point, 2 runs (11 atoms): 8 s (200 k-points) and 12 s (75 k-points, spin-polarised) on 4 vCPUs (Intel Xeon).", "r²SCAN relaxation (11 atoms, 75 k-points, 6 steps): 16 s on 4 vCPUs (Intel Xeon).", "r²SCAN single point with band energies, 2 runs (11 atoms, 75 k-points): 10 s (bands at 10 k-points) and 11 s (bands at 35 k-points) on 4 vCPUs (Intel Xeon).", "Together these used 4.7 vCPU-minutes."]}}